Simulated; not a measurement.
{"formula": "DyCuOSe", "space_group": "P4/nmm", "property": "electric field gradients and quadrupole couplings", "method": {"name": "r²SCAN", "program": "our DFT code", "known_error": "In our tests on 74 crystals, 83 quadrupole couplings of various elements lay typically 10% from the measured ones, and within 25% four times in five, though small ones can be far off."}, "notes": ["The gradients are for atoms at rest. Vzz is the tensor's principal value of largest size. A coupling is the size of eQVzz/h, for the isotope's tabulated quadrupole moment Q (Stone, IAEA, INDC(NDS)-0833, 2021).", "Any hyperfine field from the 4f moments of Dy is left out.", "The remaining notes are on the crystal's structure and ground state.", "Dy is calculated as trivalent, with its 4f electrons held in the core, so their moment and levels are left out. Its PAW file is pslibrary's, regenerated with an added f projector that was set by agreement with VASP.", "r²SCAN puts Cu's and Ag's filled d levels too high, so such a compound's gap is typically 0.6 to 1.1 eV too narrow, and can close."], "values": {"sites": {"Dy": {"Vzz_1e21_V_per_m2": null}, "Cu": {"Vzz_1e21_V_per_m2": -0.59, "asymmetry": 0.0, "Vzz_axis": "along c", "isotope": "63Cu", "quadrupole_coupling_size_MHz": 3.13, "highest_NQR_line_MHz": 1.56}, "O": {"Vzz_1e21_V_per_m2": 0.88, "asymmetry": 0.0, "isotope": "17O", "quadrupole_coupling_size_MHz": 0.547, "highest_NQR_line_MHz": 0.164}, "Se": {"Vzz_1e21_V_per_m2": 2.78, "asymmetry": 0.0}}}, "structure": {"origin_choice": 2, "cell": {"a": 3.861, "c": 8.726}, "sites": [["Dy", "2c", 0.25, 0.25, 0.3716], ["Cu", "2a", 0.75, 0.25, 0], ["O", "2b", 0.75, 0.25, 0.5], ["Se", "2c", 0.25, 0.25, 0.8177]], "relaxed_in": "r²SCAN", "starting_structure": "a calculated one from the Materials Project"}, "ground_state": {"method": "r²SCAN", "program": "our DFT code", "energy_above_hull_meV_per_atom": 10, "magnetic_order_without_4f_moments": "none"}, "notes_on_the_results": {"notes": ["In 10²¹ V/m², Vzz comes out as +15.4 (asymmetry 0.00) at Dy. That isn't given as a value, since the 4f electrons are frozen as a round shell, which leaves out their own gradient.", "By Löwdin's projections, Cu's d orbitals hold 9.85 electrons, and dxy + dx²−y² − (dxz + dyz)/2 − dz² is 0.00, with z along the axis of Vzz. These counts move charge from anions to cations, so they compare only between sites with like neighbours, and to about 0.03 electron. A positive imbalance makes Vzz more positive, but uneven p orbitals, which aren't counted, often outweigh it."]}, "run_times": {"this_property": ["Our DFT code, r²SCAN single point with electric field gradients (8 atoms, 294 k-points): 9 s on 4 vCPUs (AMD EPYC).", "Our DFT code, r²SCAN single point (8 atoms, 294 k-points): 12 s on 4 vCPUs (AMD EPYC).", "Together these used 84 vCPU-seconds."]}}